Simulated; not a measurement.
{"formula": "Cu3Ga3Te4Se2", "space_group": "C2", "property": "point defect", "of": {"defect": "Se vacancy", "site": ["Se", "2a", 0, 0.2501, 0]}, "method": {"name": "DD-RSH-CAM supercell at one k-point, with the atoms held where r²SCAN+rVV10 left them after a search in PBEsol, and corrected for its size", "program": "VASP 6.6.1, with our DFT code for the band gap and the permittivities, and pydefect 0.10.1 for the correction", "known_error": "Seven anion vacancies' levels were 0.2 eV from measured ones on average."}, "notes": ["Charges from +2 to −2 were calculated, in a supercell of 96 atoms whose images lie 11.7 Å apart. There, at one mean-value k-point, away from Γ, VASP relaxed 14 defect structures with PBEsol, and then, with r²SCAN+rVV10, the best at each charge that the defect held. A relaxation stops, often at its first step in the second functional, once it is predicted to gain under 4 meV more in the first or 8 meV in the second, and that gain is counted. One that runs out of steps may have up to 50 meV left. The size correction (after Kumagai and Oba) uses a static permittivity of 12.6 to 13.5 by axis. Of three sites it is on the one that is lowest at a charge of +2, by 0.08 and 0.25 eV in PBEsol. Its other charges were started only there, and on another site its levels may differ.", "Only the nearest neighbours are listed, so longer bonds may be left out.", "The remaining notes are on the crystal's structure and ground state.", "r²SCAN+rVV10 puts Cu's and Ag's filled d levels too high, so such a compound's gap is typically 0.6 to 1.1 eV too narrow, and can close.", "With spin–orbit coupling a gap in r²SCAN+rVV10 is usually too narrow, so it needn't be nearer the real one than the gap without."], "caution": "Some of these results are doubtful; see the notes after them.", "values": {"host_band_gap_eV": 1.67, "stable_charges": [0, -1, -2], "transition_levels": [{"charges": "0/-1", "above_valence_band_eV": 0.99, "below_conduction_band_eV": 0.68}, {"charges": "-1/-2", "above_valence_band_eV": 1.1, "below_conduction_band_eV": 0.57}]}, "structure": {"cell": {"a": 35.382, "b": 5.875, "c": 5.86, "beta": 99.27}, "sites": [["Cu", "4c", 0.0363, 0, 0.2854], ["Cu", "4c", 0.1253, 0.5145, 0.3844], ["Cu", "4c", 0.2057, 0.5201, 0.9399], ["Ga", "4c", 0.0385, 0.498, 0.7887], ["Ga", "4c", 0.1246, 0.9961, 0.865], ["Ga", "4c", 0.2066, 0.9907, 0.4686], ["Te", "4c", 0.0812, 0.2501, 0.5629], ["Te", "4c", 0.0811, 0.7529, 0.0913], ["Te", "4c", 0.1663, 0.2633, 0.1652], ["Te", "4c", 0.2499, 0.2538, 0.7637], ["Se", "2a", 0, 0.2501, 0], ["Se", "2b", 0, 0.7478, 0.5], ["Se", "4c", 0.1649, 0.7494, 0.6637]], "relaxed_in": "r²SCAN+rVV10", "starting_structure": "a calculated one from the Materials Project"}, "ground_state": {"method": "r²SCAN+rVV10", "program": "our DFT code", "energy_above_hull_meV_per_atom": 17, "magnetic_order": "none"}, "notes_on_the_results": {"notes": ["VASP then ran DD-RSH-CAM on three of the defect's structures and on the perfect cell, with the atoms held. Those are the states that were stable in r²SCAN or might become so, and the hybrid hasn't tested any other charge. The valence-band top is the perfect cell's highest level, moved by r²SCAN's step from its k-point to the true top, and the gap of 1.7 eV is DD-RSH-CAM's by our DFT code. These values leave out spin–orbit coupling, which narrows the ground state's gap by 0.13 eV. DD-RSH-CAM's share of exact exchange falls from 100% at short range to 9% at long range, which is the inverse of the crystal's electronic permittivity, and is half way between at 0.4 Å. In our tests DD-RSH-CAM gives Cu₂O its measured gap, but makes those of CuCl, CuBr and CuI 0.5 to 0.8 eV too wide.", "As the Fermi level rises through the gap, the defect's charge goes from 0 to −1, then −2. (0/−1) lies 0.99 eV above the valence-band top and 0.68 eV below the conduction-band bottom. (−1/−2) lies 1.10 eV above the valence-band top and 0.57 eV below the conduction-band bottom. No positive state was found to be stable in the gap.", "Counting from the valence-band top, the study from r²SCAN+rVV10's energies, in HSE06's gap of 1.3 eV, has (0/−1) at 0.69 eV; (−1/−2) at 1.00 eV. That puts (0/−1) 0.62 eV and (−1/−2) 0.31 eV below HSE06's conduction-band bottom. Not all of that study's levels are settled.", "At a charge of 0, its 2 nearest Cu (at first 2.43 Å away) move about 0.65 Å outwards, and its 2 nearest Ga (at first 2.46 Å away) move about 0.45 Å inwards. At a charge of −1, with one unpaired electron and 64% of the atoms' spin on two Ga, two Te and two Cu, one Cu atom nearby moves 1.2 Å towards the site, and then has 1 Cu at 2.41 Å, 2 Ga at 2.54 to 2.62 Å and 2 Te at 2.68 to 2.82 Å, while one other Cu atom moves 1.2 Å towards the site. At a charge of −2, one Cu atom nearby moves 1.3 Å towards the site, and then has 1 Cu at 2.41 Å, 2 Ga at 2.48 to 2.57 Å and 2 Te at 2.69 to 2.84 Å, while one other Cu atom moves 1.2 Å towards the site.", "At a charge of −1, DD-RSH-CAM leaves a force of 0.7 eV/Å, net of any in the perfect cell, on an atom, so that state might gain up to some tenths of an eV by relaxing.", "The charge −1 is stable by only 0.06 eV, which is within this method's error, so it may not be stable at all.", "The remaining notes are on the crystal's structure and ground state.", "The ground state's band edges weren't searched for again with spin–orbit coupling, so its gap with that may be too wide."]}, "run_times": {"this_property": ["Our DFT code, r²SCAN DFPT permittivity and Born charges with their ground state (24 atoms, 80 k-points, further k-points of its own for the field's response): 5.4 min on 16 vCPUs (AMD EPYC).", "Our DFT code, RPA@r²SCAN dielectric matrix at one q-point with its ground state (24 atoms, 4 k-points, 2,507 empty bands, 100 eV screening cutoff): 5.2 min on 16 vCPUs (Intel Xeon).", "Our DFT code, DD-RSH-CAM single point (24 atoms, 25 k-points): 5.4 min on 32 vCPUs (Intel Xeon).", "Our DFT code, DD-RSH-CAM's screened stand-in single point with band energies (24 atoms, 25 k-points, bands at 1 k-point): 6.2 min on 32 vCPUs (Intel Xeon).", "Our DFT code, r²SCAN single point (24 atoms, 20 k-points): 29 s on 4 vCPUs (AMD EPYC 9R45).", "Our DFT code, r²SCAN single point (24 atoms, 80 k-points): 26 s on 16 vCPUs (AMD EPYC).", "Our DFT code, r²SCAN single point with band energies, 3 runs (24 atoms): from 54 s (35 k-points, bands at 4 k-points) to 5.1 min (42 k-points, bands at 62 k-points) on 4 vCPUs (Intel Xeon), summing to 7.1 min.", "Our DFT code, HSE06 single point with band energies (24 atoms, 25 k-points, bands at 1 k-point): 7.7 min on 32 vCPUs (Intel Xeon).", "Our DFT code, r²SCAN DFPT Γ-point phonons, permittivity and Born charges with their ground state (24 atoms, 80 k-points, further k-points of its own for the field's response): 12 min on 16 vCPUs (AMD EPYC).", "pydefect, finite-size charge corrections, 15 runs: 2 to 4 s each on 4 vCPUs, summing to 41 s.", "Its runs, timed or not, include those on the perfect crystal, and the semilocal search for the defect's structures."]}}